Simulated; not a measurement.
{"formula": "CsNpNbO6", "space_group": "Imma", "property": "Bader charges", "method": {"name": "r²SCAN+U (U = 1 eV on Np), with Bader's analysis of the density", "program": "our DFT code", "known_error": "In our tests on over 100 crystals, our DFT code's and VASP's mean charges of an element differed by 0.01 e in the median, and by about 0.3 e at most, in perchlorates, where our DFT code's match a calculation with all the electrons."}, "notes": ["Sites are numbered by element in the order of the structure's list, and are given only where an element's atoms differ by 0.05 e or more.", "A Bader charge is not an oxidation state: in a salt it's usually smaller, and in an alloy it also counts how the atoms share the space.", "Our own script averages the atoms' charges, and gives any maximum of the density on a bond between two like atoms of a non-metal or metalloid to those atoms.", "The values leave out spin–orbit coupling.", "The remaining notes are on the crystal's structure and ground state.", "The ground state's moments on neptunium are the spins alone, without the orbital moments that spin–orbit coupling brings. The real moments on neptunium, and their order, may be quite different, or they may vanish.", "With spin–orbit coupling a gap in r²SCAN+U is usually too narrow, so it needn't be nearer the real one than the gap without.", "r²SCAN+U can choose the wrong magnetic order, or give one to a crystal that really has none."], "caution": "The crystal's structure or ground state is in some doubt; see the notes after the results.", "values": {"mean_charges_e": {"Cs": 0.92, "Np": 2.89, "Nb": 2.92, "O": -1.12}, "charges_of_unlike_sites_e": {"O1": -1.19, "O2": -1.08, "O3": -1.12}, "mean_basin_volumes_Å3": {"Cs": 39.0, "Np": 14.0, "Nb": 8.9, "O": 15.5}}, "structure": {"cell": {"a": 7.436, "b": 7.787, "c": 10.713}, "sites": [["Cs", "4e", 0, 0.25, 0.6164], ["Np", "4a", 0, 0, 0], ["Nb", "4c", 0.25, 0.25, 0.25], ["O", "4e", 0, 0.25, 0.3056], ["O", "4e", 0, 0.25, 0.9262], ["O", "16j", 0.194, 0.0671, 0.1253]], "relaxed_in": "r²SCAN+U (U = 1 eV on Np)", "starting_structure": "a calculated one from the Alexandria database"}, "ground_state": {"method": "r²SCAN+U", "program": "our DFT code", "energy_above_hull_meV_per_atom": 0, "magnetic_order": "antiferromagnetic"}, "notes_on_the_results": {"notes": ["The remaining notes are on the crystal's structure and ground state.", "The ground state's band edges weren't searched for again with spin–orbit coupling, so its gap with that may be too wide."]}, "run_times": {"this_property": ["Our DFT code, r²SCAN+U single point with Bader charges (36 atoms, 64 k-points, spin-polarised): 79 s on 16 vCPUs (Intel Xeon)."]}}